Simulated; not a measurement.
{"formula": "Ce2Th2Te7", "space_group": "Cm", "property": "relaxed structure and formation energy", "method": {"name": "r²SCAN+rVV10", "program": "our DFT code", "known_error": "On compounds with a large volume per atom in our tests, it missed measured formation enthalpies by 0.06 eV per atom and volumes by 1.7% on average. Its competing phases and elements may have used any of our builds. Put on one zero, their energies agreed within 0.13 meV per atom in nine of ten, but about one magnetic run in fifty ended in another state."}, "notes": ["A learned potential took the relaxation's first steps, and DFT finished it. No distortion of lower symmetry was looked for, except any that an order of spins or orbitals brings, so the crystal may be unstable against one.", "The values with spin–orbit coupling rest on a further run, with no atom moved and the spins started along c. All the others leave it out. In our tests on ThN and ThTe, the coupling raised the formation energy by 0.01 eV per atom in our DFT code, but by 0.06 and 0.03 in VASP.", "The hull is built from a list of measured and predicted phases of these elements, in the same method. Most of those were relaxed by a learned potential and then loosely by DFT, which in a few left the potential's cell as it was.", "In our tests the cohesive energies of Th to Cm missed by up to 1 eV per atom.", "A label such as Ce1 counts that element's sites, in the structure's order.", "The formation energy is relative to fcc Ce, fcc Th and trigonal Te.", "Our list of phases has no other structure of this formula, so none was compared.", "r²SCAN leaves the 4f electron of trivalent Ce at the Fermi level, which can make an insulator a metal. A partly filled 4f shell has several states in r²SCAN, and a calculation can end in one that is up to 0.1 eV per atom above the lowest.", "Thorium has no stable isotope, so this crystal is radioactive.", "r²SCAN+rVV10 can give a metal moments that are too large, or that the real one lacks, and can choose the wrong order.", "The moment on Ce is the spin alone, without the orbital moment, which opposes the spin and is usually larger."], "caution": "Some of these results are doubtful; see the notes after them.", "structure": {"cell": {"a": 18.759, "b": 4.479, "c": 9.913, "beta": 120.29}, "sites": [["Ce", "2a", 0, 0, 0], ["Ce", "2a", 0.4729, 0, 0.4631], ["Th", "2a", 0.2323, 0, 0.4687], ["Th", "2a", 0.73, 0, 0.9177], ["Te", "2a", 0.1236, 0, 0.6377], ["Te", "2a", 0.2191, 0, 0.1378], ["Te", "2a", 0.3401, 0, 0.8531], ["Te", "2a", 0.5443, 0, 0.8338], ["Te", "2a", 0.5944, 0, 0.2927], ["Te", "2a", 0.8642, 0, 0.5472], ["Te", "2a", 0.9099, 0, 0.2057]], "relaxed_in": "r²SCAN+rVV10", "before_relaxation": {"source": "a calculated one from the Alexandria database", "space_group": "Imm2", "cell": {"a": 4.433, "b": 16.19, "c": 9.916}, "sites": [["Ce", "4d", 0, 0.2357, 0], ["Th", "2a", 0, 0, 0.2352], ["Th", "2b", 0, 0.5, 0.1834], ["Te", "2a", 0, 0, 0.9186], ["Te", "4d", 0, 0.1094, 0.5121], ["Te", "4d", 0, 0.3183, 0.2952], ["Te", "4d", 0, 0.361, 0.6922]]}}, "values": {"formation_energy_eV_per_atom": -1.555, "energy_above_hull_meV_per_atom": 13, "cohesive_energy_eV_per_atom": 5.09, "band_gap_eV": 0.0, "states_at_fermi_level_per_eV_per_atom": 0.03, "unenhanced_sommerfeld_coefficient_mJ_per_K2_per_mol_of_atoms": 0.06, "density_g_per_cm3": 7.56, "volume_Å3_per_atom": 32.69, "magnetic_order": "ferrimagnetic", "kind_of_order_is_decided_in_this_method": false, "net_moment_μB_per_formula_unit": 0.0, "formation_energy_with_spin_orbit_eV_per_atom": -1.547, "band_gap_with_spin_orbit_eV": 0.0, "states_at_fermi_level_with_spin_orbit_per_eV_per_atom": 0.04, "dimensions_of_bonding": 3, "is_polar": true, "nearest_neighbours_Å": {"Ce–Te": 3.13, "Th–Te": 3.13}, "neighbours": {"Ce1": "9 Te at 3.13 to 3.89 Å", "Ce2": "9 Te (8 at 3.14 to 3.45 and 1 at 4.19 Å)", "Th1": "7 Te at 3.13 to 3.29 Å", "Th2": "8 Te at 3.13 to 3.33 Å", "Te1 and Te3": "3 Th at 3.23 to 3.33 Å, 2 Ce at 3.33 to 3.42 Å and 1 Te at 3.51 Å", "Te2": "3 Th (1 at 3.16 and 2 at 3.20 Å) and 2 Ce at 3.62 and 4.19 Å", "Te4 and Te7": "3 Ce at 3.13 to 3.24 Å and 1 Th at 3.13 to 3.15 Å", "Te5": "2 Th at 3.19 Å and 3 Ce (2 at 3.37 and 1 at 3.45 Å)", "Te6": "2 Th at 3.13 Å and 3 Ce (2 at 3.40 and 1 at 3.89 Å)"}, "lowest_mixture_of_other_formulas": [{"formula": "ThTe2", "space_group": "Pnma", "share_of_atoms": 0.545, "formation_energy_eV_per_atom": -1.425, "structure_is_by_analogy": true}, {"formula": "Ce2Te3", "space_group": "Pnma", "share_of_atoms": 0.455, "formation_energy_eV_per_atom": -1.74, "structure_is_from": "the Materials Project"}], "energy_above_that_mixture_meV_per_atom": 13}, "notes_on_the_results": {"notes": ["The states at the Fermi level are averaged over about 0.1 eV. Its bands overlap so little that this average may be what gives it most of them, so they and the Sommerfeld coefficient are only rough.", "The crystal's relaxation began in space group Imm2 with 11 atoms in the primitive cell, and didn't keep that symmetry.", "Through its 9 Te, each Ce shares faces with 2 Ce and 2 Th, edges with 4 Ce and 4 Th, and corners with 1 Ce and 4 Th. Through its 7 Te, Th1 shares faces with 2 Ce, edges with 4 Ce and 4 Th, and corners with 4 Ce and 2 Th. Through its 8 Te, Th2 shares faces with 2 Ce and 2 Th, edges with 4 Ce and 2 Th, and corners with 4 Ce and 2 Th.", "The magnetic order is undecided, since the lowest states are too close to rank with confidence. Its opposed Ce moments are equal, as in an antiferromagnet, and it counts as ferrimagnetic only because no symmetry relates their sites.", "Any gap is under 0.05 eV, as the valence and conduction bands touch or nearly do.", "With spin–orbit coupling it has no gap, as the valence and conduction bands, of both spins together, overlap by at least 0.11 eV. Without it there is none, as they overlap by at least 0.02 eV. The two overlaps come from different k-points, so a change in them needn't all be the coupling's.", "Its bands, in r²SCAN+rVV10, touch or overlap only slightly, and that functional can close a real gap."]}, "run_times": {"relaxation_and_ground_state": ["The learned potential PET-MAD, first guess at the structure, which DFT may not use (11 atoms): 10 s on 4 vCPUs (AMD EPYC).", "Our DFT code, r²SCAN+rVV10 single point (11 atoms, 45 k-points, spin-polarised): 3.8 min on 4 vCPUs (Intel Xeon).", "Our DFT code, r²SCAN+rVV10 single point, 11 runs (spin-polarised): from 97 s (11 atoms, 128 k-points, light settings) to 39 min (22 atoms, 64 k-points, light settings) on 16 vCPUs (Intel Xeon), summing to 1.8 h.", "Our DFT code, r²SCAN+rVV10 single point (22 atoms, 135 k-points, spin-polarised): 1.7 h on 32 vCPUs (Intel Xeon).", "Our DFT code, r²SCAN+rVV10 relaxation (11 atoms, 135 k-points, spin-polarised, 7 steps): 10 min on 16 vCPUs (Intel Xeon).", "Our DFT code, r²SCAN+rVV10 relaxation, 2 runs (22 atoms, spin-polarised): 62 min (60 k-points, 5 steps) and 1.8 h (135 k-points, 3 steps) on 32 vCPUs (Intel Xeon).", "Our DFT code, r²SCAN+rVV10 single point (11 atoms, 128 k-points, light settings): 20 s on 4 vCPUs (Intel Xeon).", "Our DFT code, r²SCAN+rVV10 single point, 2 runs (spin-polarised): 3.4 min (22 atoms, 64 k-points, light settings) and 5.6 min (11 atoms, 275 k-points) on 16 vCPUs (Intel Xeon).", "Our DFT code, r²SCAN+rVV10 relaxation, with its SCF unconverged, 2 runs (22 atoms, spin-polarised): 28 min (60 k-points) and 29 min (135 k-points) on 16 vCPUs (Intel Xeon).", "Our DFT code, r²SCAN+rVV10 single point, with its SCF unconverged (22 atoms, 135 k-points, spin-polarised): 43 min on 16 vCPUs (Intel Xeon).", "Our DFT code, r²SCAN+rVV10 relaxation (22 atoms, 135 k-points, spin-polarised, 10 steps): 48 min on 16 vCPUs (Intel Xeon).", "Our DFT code, r²SCAN+rVV10 single point with band energies, 2 runs (11 atoms, 275 k-points, spin-polarised): 8.0 min (bands at 29 k-points) and 8.7 min (bands at 371 k-points) on 16 vCPUs (Intel Xeon).", "Our DFT code, r²SCAN+rVV10 single point with density of states (11 atoms, 63 k-points, 504-point k-mesh for the density of states, spin-polarised): 15 min on 16 vCPUs (Intel Xeon).", "Our DFT code, r²SCAN+rVV10+SOC single point with density of states (11 atoms, 63 k-points, 504-point k-mesh for the density of states): 9.9 min on 16 vCPUs (Intel Xeon).", "Our DFT code, r²SCAN+rVV10+SOC single point with band energies (11 atoms, 63 k-points, bands at 17 k-points): 11 min on 16 vCPUs (Intel Xeon).", "Together these used 233 vCPU-hours."]}}